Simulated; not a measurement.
{"formula": "SrIrAl6", "space_group": "P4/mmm", "property": "Mössbauer parameters", "of": {"nucleus": "193Ir"}, "method": {"name": "r²SCAN", "program": "dft", "known_error": "These runs use's own PAW data, which differ from the ground state's."}, "notes": ["Spin–orbit coupling is left out, which can move the gradients at and beside Ir. In our tests it moved some heavy elements' by next to nothing, and Bi's in Bi₂Se₃ by over half."], "values": {"sites": {"Ir": {"isomer_shift_mm_per_s": 1.03, "quadrupole_splitting_mm_per_s": 1.33, "Vzz_1e21_V_per_m2": 8.6, "asymmetry": 0, "Vzz_axis": "along c"}}}, "structure": {"cell": {"a": 4.295, "c": 8.602}, "sites": [["Sr", "1a", 0, 0, 0], ["Ir", "1b", 0, 0, 0.5], ["Al", "2h", 0.5, 0.5, 0.1498], ["Al", "4i", 0, 0.5, 0.3416]], "relaxed_in": "r²SCAN", "starting_structure": "a calculated one from the Alexandria database"}, "ground_state": {"method": "r²SCAN", "program": "dft", "energy_above_hull_meV_per_atom": 42, "magnetic_order": "none"}, "notes_on_the_results": {"notes": ["The parameters are for atoms at rest. Velocities are for the γ ray of 73 keV. The splitting has the sign of eQVzz, for the ground level's tabulated quadrupole moment Q of +751 mb (Stone, IAEA, INDC(NDS)-0833, 2021).", "At Ir, a coarser mesh of k-points changes the quadrupole splitting by 0.07 mm/s.", "By Löwdin's projections in the DFT code, Ir's d orbitals hold 8.32 electrons, and dxy + dx²−y² − (dxz + dyz)/2 − dz² is −0.04, with z along the axis of Vzz. These counts move charge from anions to cations, so they compare only between sites with like neighbours, and to about 0.03 electron. A positive imbalance makes Vzz more positive, but uneven p orbitals, which aren't counted, often outweigh it.", "The isomer shift is against Ir metal, from the density at the nucleus by a straight line that is fitted to the measured shifts of 7 sites. So few sites make the known error itself unsure, and five of them are complex ions, which we calculated in salts of our own choice."]}, "run_times": {"this_property": ["r²SCAN single point with electric field gradients (8 atoms, 2,560 k-points): 20 s on 4 vCPUs (Intel Xeon).", "r²SCAN single point with electric field gradients on a coarser k-mesh as a check (8 atoms, 1,210 k-points): 14 s on 4 vCPUs (Intel Xeon).", "r²SCAN single point (8 atoms, 512 k-points): 10 s on 4 vCPUs (AMD EPYC).", "Together these used 2.9 vCPU-minutes."]}}